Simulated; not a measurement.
{"formula": "Bi2OSF2", "space_group": "Pmc2_1", "property": "electronic permittivity and Born charges", "method": {"name": "HSE06 perturbation theory, with the ions held, on the structure from r²SCAN+rVV10", "program": "dft", "known_error": "In our tests of HSE06 on 19 crystals without moments, the electronic permittivity was typically 2% from the measured one, and at worst 35% too low."}, "notes": ["The indices and the reflectance, at normal incidence, hold well below the gap and above the vibrations, and the polarisability is by Clausius and Mossotti's relation. A single permittivity is a mean over directions, and the single index and the reflectance follow from the mean electronic permittivity. The principal indices are listed lowest first, and the birefringence is their spread.", "Tensors have x along a and y in the plane of a and b, and a Born tensor is that of the atom at its site's listed position, with a row for each direction of the field. An element's sites are numbered in the structure's order.", "The values leave out spin–orbit coupling.", "The remaining notes are on the crystal's structure and ground state.", "Without spin–orbit coupling, the gap in r²SCAN+rVV10 of a compound of Pb, Bi or Po can be far wider than the real one, as it is in PbTe and Bi₂Te₃.", "With spin–orbit coupling a gap in r²SCAN+rVV10 is usually too narrow, so it needn't be nearer the real one than the gap without."], "caution": "Some of these results are doubtful; see the notes after them.", "structure": {"cell": {"a": 3.779, "b": 7.599, "c": 7.126}, "sites": [["Bi", "2a", 0, 0.1112, 0], ["Bi", "2b", 0.5, 0.3586, 0.3828], ["O", "2a", 0, 0.2002, 0.2902], ["S", "2b", 0.5, 0.1066, 0.6351], ["F", "2a", 0, 0.4381, 0.5828], ["F", "2b", 0.5, 0.3099, 0.0311]], "relaxed_in": "r²SCAN+rVV10", "starting_structure": "a calculated one from the Alexandria database"}, "values": {"electronic_permittivity": 5.64, "refractive_index": 2.37, "principal_refractive_indices": [2.179, 2.397, 2.535], "birefringence": 0.355, "reflectance_below_the_gap": 0.166, "electronic_polarisability_Å3_per_formula_unit": 14.8, "electronic_permittivity_tensor": [[6.42, 0, 0], [0, 4.75, 0], [0, 0, 5.75]], "born_charges_e": [{"site": "Bi1", "mean": 4.45, "tensor": [[5.52, 0, 0], [0, 3.15, 0.51], [0, 0.78, 4.69]]}, {"site": "Bi2", "mean": 4.56, "tensor": [[5.27, 0, 0], [0, 4.4, 0.18], [0, 0.3, 4.01]]}, {"site": "O", "mean": -2.82, "tensor": [[-3.16, 0, 0], [0, -1.97, -0.65], [0, -0.82, -3.33]]}, {"site": "S", "mean": -2.24, "tensor": [[-2.75, 0, 0], [0, -1.75, 0.33], [0, 0.2, -2.23]]}, {"site": "F1", "mean": -1.88, "tensor": [[-2.51, 0, 0], [0, -1.59, -0.91], [0, -0.47, -1.54]]}, {"site": "F2", "mean": -2.07, "tensor": [[-2.37, 0, 0], [0, -2.23, 0.15], [0, -0.13, -1.6]]}]}, "ground_state": {"method": "r²SCAN+rVV10", "program": "dft", "energy_above_hull_meV_per_atom": 64, "magnetic_order": "none"}, "notes_on_the_results": {"notes": ["The structure's stability wasn't tested in HSE06. In r²SCAN+rVV10 a vibration at Γ is imaginary, at 53i cm⁻¹."]}, "run_times": {"this_property": ["HSE06 single point (12 atoms, 24 k-points): 9 s on 16 vCPUs (AMD EPYC).", "HSE06 DFPT permittivity and Born charges with their ground state (12 atoms, 24 k-points, further k-points of its own for the field's response): 1.7 min on 16 vCPUs (Intel Xeon).", "Together these used 29 vCPU-minutes."]}}